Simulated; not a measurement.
{"formula": "Cs2Mg3I8", "space_group": "C2/m", "property": "relaxed structure and formation energy", "method": {"name": "r²SCAN+rVV10", "program": "our DFT code"}, "notes": ["A learned potential took the relaxation's first steps, and DFT finished it. No distortion of lower symmetry was looked for, except any that an order of spins or orbitals brings, so the crystal may be unstable against one.", "The values with spin–orbit coupling rest on a further run, with no atom moved. All the others leave it out. In our tests on six compounds, our DFT code and VASP differed by 0.01 eV per atom on average in the coupling's effect on the formation energy.", "The hull is built from a list of measured and predicted phases of these elements, in the same method. Most of those were relaxed by a learned potential and then loosely by DFT, which in a few left the potential's cell as it was.", "A label such as Mg1 counts that element's sites, in the structure's order.", "The formation energy is relative to bcc Cs, hcp Mg and solid I₂.", "Our list of phases has no other structure of this formula, so none was compared.", "The gap of a halide in r²SCAN+rVV10 is typically 25 to 35% too narrow, by our tests.", "With spin–orbit coupling a gap in r²SCAN+rVV10 is usually too narrow, so it needn't be nearer the real one than the gap without."], "structure": {"cell": {"a": 18.392, "b": 8.571, "c": 7.466, "beta": 106.32}, "sites": [["Cs", "4i", 0.2562, 0, 0.8304], ["Mg", "2a", 0, 0, 0], ["Mg", "4h", 0, 0.2604, 0.5], ["I", "4i", 0.0931, 0, 0.3936], ["I", "4i", 0.3995, 0, 0.5622], ["I", "8j", 0.0893, 0.2405, 0.889]], "relaxed_in": "r²SCAN+rVV10", "before_relaxation": {"source": "a calculated one from the Alexandria database", "space_group": "C2/m", "cell": {"a": 18.639, "b": 8.79, "c": 7.626, "beta": 106.61}, "sites": [["Cs", "4i", 0.2595, 0, 0.8278], ["Mg", "2a", 0, 0, 0], ["Mg", "4h", 0, 0.2595, 0.5], ["I", "4i", 0.0916, 0, 0.3935], ["I", "4i", 0.4007, 0, 0.5546], ["I", "8j", 0.0892, 0.2343, 0.8853]]}}, "values": {"formation_energy_eV_per_atom": -1.354, "energy_above_hull_meV_per_atom": 65, "cohesive_energy_eV_per_atom": 2.79, "band_gap_eV": 3.65, "gap_is_direct": false, "least_direct_gap_eV": 3.7, "density_g_per_cm3": 3.98, "volume_Å3_per_atom": 43.44, "magnetic_order": "none", "formation_energy_with_spin_orbit_eV_per_atom": -1.338, "band_gap_with_spin_orbit_eV": 3.38, "least_direct_gap_with_spin_orbit_eV": 3.38, "dimensions_of_bonding": 3, "is_polar": false, "nearest_neighbours_Å": {"Mg–I": 2.89, "Cs–I": 3.73}, "neighbours": {"Cs": "6 I at 3.73 to 3.82 Å [distorted CsI₆ trigonal prism]", "Mg1": "6 I (4 at 2.90 and 2 at 2.96 Å) [MgI₆ octahedron, angles 86 to 94°]", "Mg2": "6 I (2 at 2.89, 2 at 2.91 and 2 at 3.05 Å) [MgI₆ octahedron, angles 84 to 95°]", "I1": "3 Mg (1 at 2.96 and 2 at 3.05 Å) and 1 Cs at 3.76 Å", "I2": "2 Mg at 2.89 Å (91° apart) and 1 Cs at 3.73 Å", "I3": "2 Mg at 2.90 and 2.91 Å (97° apart) and 2 Cs at 3.75 and 3.82 Å"}, "lowest_mixture_of_other_formulas": [{"formula": "CsMgI3", "space_group": "P6_3/mmc", "share_of_atoms": 0.769, "formation_energy_eV_per_atom": -1.478, "structure_is_from": "the Materials Project"}, {"formula": "MgI2", "space_group": "P-3m1", "share_of_atoms": 0.231, "formation_energy_eV_per_atom": -1.223, "structure_is_from": "the Materials Project"}], "energy_above_that_mixture_meV_per_atom": 65}, "notes_on_the_results": {"notes": ["Through its 6 I, each Mg shares edges with 4 Mg. That count leaves out Cs.", "No moments survive from a start with parallel spins.", "The band gap is indirect, from the zone-boundary point k = (1, 0, −0.5) to Γ. The least direct gap lies at Γ. Here k is in the reciprocal axes of the conventional cell."], "on_the_method": {"known_error": "On compounds with a large volume per atom in our tests, it missed measured formation enthalpies by 0.06 eV per atom and volumes by 1.7% on average. Its competing phases and elements may have used any of our builds. Put on one zero, their energies agreed within 0.13 meV per atom in nine of ten, but about one magnetic run in fifty ended in another state."}}, "run_times": {"relaxation_and_ground_state": ["The learned potential PET-MAD, first guess at the structure, which DFT may not use (13 atoms): 15 s on 4 vCPUs (Intel Xeon).", "Our DFT code, r²SCAN+rVV10 single point (13 atoms, 24 k-points, spin-polarised): 7 s on 16 vCPUs (AMD EPYC).", "Our DFT code, r²SCAN+rVV10 single point (13 atoms, 15 k-points): 16 s on 4 vCPUs (Intel Xeon).", "Our DFT code, r²SCAN+rVV10 relaxation, 2 runs (13 atoms): 9 s (75 k-points, 2 steps) and 16 s (24 k-points, 6 steps) on 16 vCPUs.", "Our DFT code, r²SCAN+rVV10 single point with band energies, 2 runs (13 atoms, 24 k-points): 15 s (bands at 37 k-points) and 20 s (bands at 49 k-points) on 16 vCPUs (Intel Xeon).", "Our DFT code, r²SCAN+rVV10 single point with band energies (13 atoms, 24 k-points, bands at 10 k-points): 31 s on 4 vCPUs (Intel Xeon).", "Our DFT code, r²SCAN+rVV10+SOC single point with band energies, 2 runs (13 atoms, 15 k-points): 24 s (bands at 9 k-points) and 32 s (with a search for the band edges over many further k-points) on 16 vCPUs (Intel Xeon).", "Together these used 37 vCPU-minutes."]}}